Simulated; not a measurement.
{"formula": "Zr12Zn3In", "space_group": "P4/mmm", "property": "orbital make-up of the electronic states", "method": {"name": "r²SCAN, with Löwdin's projections of the states", "program": "our DFT code", "known_error": "In our tests on 61 crystals, our DFT code and VASP agreed within 0.05 eV on a centre and 1 point on a share nine times in ten, but another choice of orbitals often changes a share by 10 to 60% of itself, and typically moves a centre by 0.1 eV, or by 0.3 for an early metal's d and 0.7 for a metal's p."}, "notes": ["Our DFT code projects the states on free atoms' orbitals, made orthogonal by Löwdin's method, and our own script averages over energy, so counts and shares are approximate.", "A shell's centre is the mean energy of the middle 80% of its filled states, over all its element's atoms, and its marks are the means around their 10% and 90% points. Its count includes its share of the bonds, so a formally empty shell has one too.", "In our tests against measurement (in arXiv:1505.05245 and arXiv:2007.11150), r²SCAN put the d states of Zn and Cd 1.6 to 3.2 eV too high.", "Energies are from the Fermi level, and states are counted down to −17 eV. A shell may have gaps between its marks, so its centre is a mean and needn't be a level. Weight in a distant band can pull a mark far out, and the centre too.", "Densities of states are of both spins, and are converged to about 5%, except beside narrow peaks and in dips. Those at the Fermi level are averaged over about 0.1 eV, so beside a steep edge they take in its tail.", "The rest of the states lies in shells that aren't named, such as most elements' outer s, or in no orbital, as between the atoms. Most metals' empty p shells aren't projected on, so their neighbours' counts and shares take in part of that weight.", "These states are calculated without spin–orbit coupling, which would split In 5p."], "values": {"filled_shells": {"Zr 4d": {"electrons_per_atom": 3.2, "centre_eV": -1.35, "lower_mark_eV": -3.4, "upper_mark_eV": -0.3}, "Zn 3d": {"electrons_per_atom": 9.9, "centre_eV": -6.74, "lower_mark_eV": -6.8, "upper_mark_eV": -6.7}, "In 5s": {"electrons_per_atom": 1.1, "centre_eV": -6.29, "lower_mark_eV": -7.2, "upper_mark_eV": -4.2}, "In 5p": {"electrons_per_atom": 2.5, "centre_eV": -2.28, "lower_mark_eV": -3.8, "upper_mark_eV": -0.8}}, "states_at_the_fermi_level_per_eV_per_atom": 0.81, "mean_states_per_eV_per_atom_in_ranges_from_the_fermi_level": {"−1.5 to 0 eV": 1.15, "−0.3 to 0 eV": 0.96, "0 to 0.3 eV": 0.77, "0 to 1.5 eV": 0.93}, "shares_at_the_fermi_level_percent": {"Zr 4d": 87, "In 5p": 1, "the rest": 11}, "states_at_the_fermi_level_per_eV_per_atom_of_its_element": {"Zr 4d": 0.94, "Zn 3d": 0.016, "In 5s": 0.008, "In 5p": 0.14}}, "structure": {"cell": {"a": 4.377, "c": 17.48}, "sites": [["Zr", "1a", 0, 0, 0], ["Zr", "1b", 0, 0, 0.5], ["Zr", "2g", 0, 0, 0.2463], ["Zr", "4i", 0, 0.5, 0.1234], ["Zr", "4i", 0, 0.5, 0.3697], ["Zn", "1c", 0.5, 0.5, 0], ["Zn", "2h", 0.5, 0.5, 0.2463], ["In", "1d", 0.5, 0.5, 0.5]], "relaxed_in": "r²SCAN", "starting_structure": "a calculated one from the Alexandria database"}, "ground_state": {"method": "r²SCAN", "program": "our DFT code", "energy_above_hull_meV_per_atom": 28, "magnetic_order": "none"}, "notes_on_the_results": {"notes": ["Within 1.5 eV of the Fermi level the density of states, per eV and atom and averaged over about 0.1 eV, is highest (1.46) at +0.80 eV. It stays above half of that from +0.43 to +1.23 eV. Within 1.5 eV of the Fermi level it is lowest (0.47) at the upper end of that range."]}, "run_times": {"this_property": ["Our DFT code, r²SCAN single point with density of states (16 atoms, 192 k-points, 900-point k-mesh for the density of states): 36 s on 16 vCPUs (AMD EPYC)."]}}